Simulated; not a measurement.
{"fragment": "CH3F", "formula": "CH3F", "face": "tetragonal WSi₂(112)", "about": "Part of a network of reactions for the thermal atomic layer deposition of WSi2 on itself. The slab was cut from the crystal at rev-vdW-DF2's lattice (a = 3.226, c = 7.858 Å), and is 8.4 Å thick, with its lowest 57% of atoms held and Si outermost. In rev-vdW-DF2 it had the lowest surface energy of 19 endings of 9 low-index faces that aren't polar, each in its smallest cell, at chemical potentials midway between those of the film's equilibria with its two neighbouring solids. In rev-vdW-DF2's tests of this slab with Cl, CO and an adatom, a finer k-mesh than the energies' moved an energy of adsorption by up to 0.005 eV (0.3%), a wider cell (where the site was the same) by 0.04 eV (2.4%), and more held layers by 0.09 eV (5.5%), where the percentages are of those energies' mean size. Its outer atoms shift off their symmetric places, in patterns that lie within 0.02 eV a cell of one another. The film is taken to be this form of the crystal, though it may grow in another, or be amorphous.", "method": "Plane-wave PAW DFT. rev-vdW-DF2 made the structures and vibrations, from starts that learned potentials proposed, and r²SCAN+rVV10, optB88-vdW and RPBE are single points on those structures. optB88-vdW is close kin to rev-vdW-DF2, so their agreement shows little, and RPBE has no dispersion, so it binds large fragments too weakly. A star marks what is adsorbed. Each fragment is alone in its cell on a clean face, where a film that grows is crowded and rough. Energies are electronic, with no zero-point energy unless they say so. The slab is W24Si60, with its lowest 48 atoms held, in a cell of 1.24 nm² by 25 Å, with a dipole correction. Its k-mesh is 2×2 shifted for structures and 3×3 for energies, which are extrapolated from a Gaussian smearing of 0.2 eV. Each energy had a search for lower electronic states. rev-vdW-DF2's also tested for a magnet, and the other methods have spin only where it found one. Free molecules and solids were relaxed in rev-vdW-DF2 too, in cells and meshes of their own, and each method has one cutoff for them and the slab. Atoms count as bonded within 1.22 times the sum of their covalent radii plus 0.1 Å, and hollows of different stacking aren't told apart. Wavenumbers are with the slab held still, so by the reduced mass the stretch of a bond to one of its atoms is too low, by up to about half where that atom is much the lighter.", "search": "The learned potential PET-MAD relaxed 40 starts, which were made by docking it at random sites. It then tried 16 changes to the lowest. Another learned potential relaxed 96 more starts. DFT relaxed 5 of the proposed structures.", "known_errors": ["Against 9 binding energies of H, O and small molecules on Ru, Rh and Ir, derived from measurements, the mean absolute error was 0.33 eV (29% of the mean size) in rev-vdW-DF2, 0.49 (43%) in r²SCAN+rVV10, 0.33 (29%) in optB88-vdW and 0.29 (25%) in RPBE. In rev-vdW-DF2, all of them were too strong. RPBE's error is mostly that of NH₃ and two alkanes, which it binds too weakly or not at all. In rev-vdW-DF2, 7 differences between them of over 0.2 eV (0.61 on average) were 25% off, and 100% had the right sign. So rev-vdW-DF2 missed our pass mark (0.2 eV and 25%, with differences under 50% off and 85% right in sign). Trends between faces are barely tested. No measured case had a halogen, a precursor or a large ligand, or was on Mo or a compound.", "A random 75 early fragments were searched again, about three times as hard and from another seed. In rev-vdW-DF2 that found a state over 0.1 eV lower (3% of a mean formation energy) in 6 of them, by at most 0.8 eV. The larger ones among them had had about 50 to 65 starts on PET-MAD, where later ones have 112."], "adsorption_energy_eV": {"reaction": "CH3F(g) → CH3F*", "rev-vdW-DF2": -0.22, "r²SCAN+rVV10": -0.23, "optB88-vdW": -0.26, "RPBE": 0.06, "range": "0.32 eV, 166% of their mean size (0.04 eV without RPBE)", "signs": "differ, but only by RPBE's"}, "formation_energy_eV": {"reaction": "CH4(g) + HF(g) → CH3F* + H2(g)", "rev-vdW-DF2": 0.9, "r²SCAN+rVV10": 0.97, "optB88-vdW": 0.81, "RPBE": 1.27, "range": "0.46 eV, 47% of their mean size (0.16 eV without RPBE)", "signs": "agree"}, "desorption": {"about": "Whole, by detailed balance with an ideal gas, assuming that every collision sticks with no barrier, on 15 sites a nm². It may react sooner. The adsorbate's atoms vibrate harmonically on a rigid slab, with imaginary modes and those under 50 cm⁻¹ raised to that, which understates the entropy of what is loosely bound.", "°C": [200, 300, 400], "rev-vdW-DF2_zero_point_change_on_adsorbing_eV": 0.02, "free_energy_of_adsorption_at_10_Pa_eV": {"rev-vdW-DF2": [0.75, 0.94, 1.12], "r²SCAN+rVV10": [0.74, 0.92, 1.1], "optB88-vdW": [0.7, 0.89, 1.07]}, "log10_rate_constant_per_s": {"rev-vdW-DF2": [12.1, 12.3, 12.4], "r²SCAN+rVV10": [12.0, 12.2, 12.3], "optB88-vdW": [11.6, 11.9, 12.1], "range": [0.5, 0.4, 0.3]}, "unbound_at_this_structure_or_too_weakly_bound_for_a_rate_in": ["RPBE"]}, "in_rev-vdW-DF2": {"bonded": "no bond to the slab", "bonds_to_the_slab_Å": "none, and the nearest contact is 3.06 Å", "own_bonds_Å": {"C1–H2": 1.1, "C1–H3": 1.1, "C1–H4": 1.1, "C1–F5": 1.41}, "bader_charge_e": -0.04, "bader_charges_e": {"C1": 0.53, "H2": 0.03, "H3": 0.03, "H4": 0.03, "F5": -0.66}, "work_function_eV": {"clean": 4.63, "with_it": 4.43}, "largest_move_of_a_slab_atom_Å": 0.02, "wavenumbers_cm-1": "11 32 38 62 79 95 984 1151 1152 1424 1432 1436 2929 3011 3029", "structure_Å": "C1 0.00 0.00 2.96; H2 -1.01 0.31 2.65; H3 0.28 -0.94 2.46; H4 0.06 -0.10 4.05; F5 0.90 1.00 2.55"}, "run_times": ["a search for a fragment's poses with the learned potential PET-MAD (89 atoms): 354 s on 16 vCPUs (AMD EPYC).", "relaxations with a learned potential, and not DFT (89 atoms): 19 s on one shared H100.", "rev-vdW-DF2 relaxation of a slab, 6 runs (84 to 89 atoms): 26 to 348 s each on 16 vCPUs (AMD EPYC).", "rev-vdW-DF2 single point on a slab, with a search for lower electronic states, 3 runs (84 to 89 atoms): 16 to 675 s each on 16 vCPUs (AMD EPYC, Intel Xeon).", "r²SCAN+rVV10 single point on a slab, with a search for lower electronic states, 2 runs (84 to 89 atoms): 82 to 141 s each on 16 vCPUs (AMD EPYC).", "optB88-vdW single point on a slab, with a search for lower electronic states, 2 runs (84 to 89 atoms): 29 to 63 s each on 16 vCPUs (AMD EPYC).", "RPBE single point on a slab, with a search for lower electronic states, 2 runs (84 to 89 atoms): 19 to 48 s each on 16 vCPUs (AMD EPYC).", "rev-vdW-DF2 force constants of an adsorbate by finite differences in the DFT code (89 atoms): 590 s on 16 vCPUs (AMD EPYC)."]}